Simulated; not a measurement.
{"formula": "Rb4U5O16Cl2", "space_group": "P2_1/c", "property": "relaxed structure and formation energy", "method": {"name": "r²SCAN", "program": "dft", "known_error": "On compounds of Pa to Cm in our tests, with or without rVV10, it missed over 50 measured formation enthalpies by 0.07 to 0.08 eV per atom and 147 volumes by 2.2% on average. Its competing phases and elements may have used any of our builds. Put on one zero, their energies agreed within 0.13 meV per atom in nine of ten, but about one magnetic run in fifty ended in another state."}, "notes": ["The values with spin–orbit coupling rest on a further run, with no atom moved. All the others leave it out. With Pa to Cm we haven't tested the coupling's effect on the formation energy against measurement, and it can differ much between functionals and between programs.", "The hull is built from a list of measured and predicted phases of these elements, in the same method. Most of those were relaxed by a learned potential and then loosely by DFT, which in a few left the potential's cell as it was.", "In our tests the cohesive energies of Th to Cm missed by up to 1 eV per atom.", "A label such as Rb1 counts that element's sites, in the structure's order.", "The formation energy is relative to bcc Rb, α-U, O₂ molecules and Cl₂ molecules.", "Our list of phases has no other structure of this formula, so none was compared.", "Uranium has no stable isotope, so this crystal is radioactive.", "Where empty 5f levels set the gap, that in r²SCAN can be far narrower than a hybrid functional's, and we haven't tested it against measurement.", "With spin–orbit coupling a gap in r²SCAN is usually too narrow, so it needn't be nearer the real one than the gap without."], "caution": "Some of these results are doubtful; see the notes after them.", "values": {"formation_energy_eV_per_atom": -3.037, "energy_above_hull_meV_per_atom": 0, "cohesive_energy_eV_per_atom": 5.94, "band_gap_eV": 1.67, "gap_is_direct": false, "least_direct_gap_eV": 1.69, "density_g_per_cm3": 6.03, "volume_Å3_per_atom": 18.97, "magnetic_order": "none", "formation_energy_with_spin_orbit_eV_per_atom": -3.066, "band_gap_with_spin_orbit_eV": 1.36, "least_direct_gap_with_spin_orbit_eV": 1.38, "dimensions_of_bonding": 3, "is_polar": false, "nearest_neighbours_Å": {"U–O": 1.82, "U–Cl": 2.71, "Rb–O": 2.77}, "neighbours": {"Rb1": "5 O at 2.78 to 3.33 Å and 2 Cl at 3.21 and 3.32 Å [1 more O at 3.64 Å]", "Rb2": "7 O at 2.77 to 3.53 Å, 2 Cl at 3.32 and 3.90 Å and 2 Rb at 3.37 and 3.72 Å [1 more O at 3.89 Å]", "U1": "4 O (2 at 1.88 and 2 at 2.10 Å) and 2 Cl at 2.71 Å [UO₄Cl₂ octahedron, uneven bonds, angles 87 to 93°]", "U2": "6 O (2 at 1.82 to 1.84 and 4 at 2.19 to 2.44 Å, the nearest two 175° apart) [1 more O at 3.03 Å]", "U3": "7 O (2 at 1.82 to 1.84 and 5 at 2.23 to 2.53 Å, the nearest two 179° apart) [distorted UO₇ pentagonal bipyramid]", "O1": "3 U (1 at 2.10, 1 at 2.38 and 1 at 2.44 Å)", "O2 and O8": "1 U at 1.82 Å and 2 Rb at 2.77 to 2.94 Å", "O3": "2 U at 1.88 and 2.53 Å (153° apart) and 1 Rb at 3.33 Å", "O4": "1 U at 1.84 Å and 3 Rb (2 at 3.01 and 1 at 3.04 Å)", "O5": "3 U (1 at 2.19, 1 at 2.30 and 1 at 2.40 Å)", "O6": "1 U at 1.84 Å and 3 Rb (1 at 2.78, 1 at 2.89 and 1 at 3.28 Å)", "O7": "3 U (1 at 2.20, 1 at 2.23 and 1 at 2.27 Å)", "Cl": "1 U at 2.71 Å and 4 Rb (1 at 3.21, 2 at 3.32 and 1 at 3.90 Å)"}, "shortest_distances_of_other_pairs_Å": {"U–U": 3.66}, "lowest_mixture_of_other_formulas": [{"formula": "RbUO3Cl", "space_group": "P2_1/m", "share_of_atoms": 0.444, "formation_energy_eV_per_atom": -2.926}, {"formula": "Rb2U2O7", "space_group": "Imma", "share_of_atoms": 0.407, "formation_energy_eV_per_atom": -3.064, "structure_is_by_analogy": true}, {"formula": "UO3", "space_group": "I4/mmm", "share_of_atoms": 0.148, "formation_energy_eV_per_atom": -3.24, "structure_is_from": "our own calculations"}], "energy_above_that_mixture_meV_per_atom": -9}, "measured": ["Measured at an unlisted temperature: a = 10.216 Å, b = 7.016 Å, c = 15.609 Å and β = 115.63° (Read et al., CrystEngComm, 2014; COD 7217417). The relaxed volume is 1.5% larger. In the measured cell, the relaxed fractional coordinates put every atom within 0.06 Å of its measured place.", "Measured: volume 18.68 Å³/atom (296 K, diffraction)."], "structure": {"cell": {"a": 10.298, "b": 7.018, "c": 15.75, "beta": 115.87}, "sites": [["Rb", "4e", 0.11, 0.1296, 0.3], ["Rb", "4e", 0.4776, 0.7375, 0.9837], ["U", "2a", 0, 0, 0], ["U", "4e", 0.1949, 0.0298, 0.5963], ["U", "4e", 0.4324, 0.5144, 0.7217], ["O", "4e", 0.013, 0.7031, 0.0181], ["O", "4e", 0.1177, 0.0542, 0.6799], ["O", "4e", 0.169, 0.0434, 0.1118], ["O", "4e", 0.26, 0.0196, 0.5048], ["O", "4e", 0.359, 0.6739, 0.1854], ["O", "4e", 0.3757, 0.001, 0.3173], ["O", "4e", 0.3848, 0.2005, 0.6856], ["O", "4e", 0.488, 0.5242, 0.6267], ["Cl", "4e", 0.1658, 0.5323, 0.4063]], "relaxed_in": "r²SCAN", "before_relaxation": {"source": "a measured one from the Crystallography Open Database", "space_group": "P2_1/c", "cell": {"a": 10.216, "b": 7.016, "c": 15.609, "beta": 115.63}, "sites": [["Rb", "4e", 0.1087, 0.132, 0.2994], ["Rb", "4e", 0.4797, 0.7373, 0.9837], ["U", "2a", 0, 0, 0], ["U", "4e", 0.1943, 0.027, 0.5955], ["U", "4e", 0.435, 0.5134, 0.7227], ["O", "4e", 0.0103, 0.7021, 0.0172], ["O", "4e", 0.1184, 0.0555, 0.6796], ["O", "4e", 0.1681, 0.0363, 0.1128], ["O", "4e", 0.2586, 0.0152, 0.5032], ["O", "4e", 0.3598, 0.6749, 0.1861], ["O", "4e", 0.3754, 0.0041, 0.3173], ["O", "4e", 0.3837, 0.2022, 0.6829], ["O", "4e", 0.4929, 0.5268, 0.6289], ["Cl", "4e", 0.1688, 0.5319, 0.4071]]}}, "notes_on_the_results": {"notes": ["DFT reaches this structure both by itself and after a learned potential has taken the relaxation's first steps. No distortion of lower symmetry was looked for, except any that an order of spins or orbitals brings, so the crystal may be unstable against one.", "Through its 4 O and 2 Cl, U1 shares corners with 6 U (U–O–U 114 to 153°). Through its 6 O, U2 shares edges with 2 U, and corners with 4 U (U–O–U 114 to 149°). Through its 7 O, U3 shares edges with 3 U, and corners with 3 U. That count leaves out Rb.", "The Rb₂U₂O₇ in the mixture lies 12 meV per atom below a measured form, which is in space group P2_1/c (COD 1529012).", "The relaxed crystal is itself among the listed phases, and the Materials Project or the COD lists a sample in its space group.", "No moments survive from a start with parallel spins.", "The band gap is indirect, from Γ to the zone-boundary point k = (0, 0.5, 0.5). The least direct gap lies at Γ. Here k is in the reciprocal axes of the conventional cell.", "Its band edges weren't searched for again with spin–orbit coupling, so its gap with that may be too wide."]}, "run_times": {"relaxation_and_ground_state": ["The learned potential PET-OMat, first guess at the structure, which DFT may not use (54 atoms): 17 s on 4 vCPUs (AMD EPYC).", "r²SCAN single point, 4 runs (54 atoms): from 11 s (9 k-points) to 29 s (12 k-points, spin-polarised) on 16 vCPUs, summing to 96 s.", "r²SCAN relaxation, 2 runs (54 atoms): 1.8 min (9 k-points, 6 steps) and 4.2 min (12 k-points, 11 steps) on 16 vCPUs (AMD EPYC).", "r²SCAN single point with band energies, 2 runs (54 atoms, 12 k-points): 40 s (bands at 54 k-points) and 68 s (bands at 34 k-points) on 16 vCPUs.", "r²SCAN+SOC single point with band energies (54 atoms, 9 k-points, bands at 11 k-points): 38 s on 16 vCPUs (AMD EPYC).", "Together these used 2.7 vCPU-hours."]}}